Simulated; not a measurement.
{"title": "Selective deposition: the packing of a layer of BuPO₃H₂ [butylphosphonic acid] on bare C54-TiSi₂(001)", "series": [{"series": "Selective deposition: a layer of BuPO₃H₂ [butylphosphonic acid] on each surface", "what_changes": "the surface"}, {"series": "Selective deposition: a layer of each inhibitor on bare C54-TiSi₂(001)", "what_changes": "the inhibitor"}], "layer": "a layer of PC₄H₁₀O₃ and H from BuPO₃H₂, held by O–Ti bonds", "equation": "BuPO₃H₂ → PC₄H₁₀O₃* + H*", "notation": "A star marks what is bound to the surface. The bonds to the face that are named or listed are only those of each molecule's largest fragment.", "method": {"slab": "The slab was cut from the bulk crystal, with 4 atomic layers. The lowest 2 are held at the bulk's places. For this record DFT relaxed all but the 48 held atoms of the slab's 96 (Ti₃₂Si₆₄), in a periodic cell of 12.55 by 12.62 Å at 98° (1.57 nm²) that is 27.5 Å high.", "dft": "Plane-wave PAW DFT, with a cutoff of 540 eV (around which the plane waves fade out), a 2×2 mesh of k-points shifted from Γ by 0.5 and 0.5 of a step, Gaussian smearing of 0.2 eV and a dipole correction. Each gas is one molecule in a box, at the same cutoff. Structures were converged on r²SCAN+rVV10's own forces, nearly always to 0.04 eV/Å, and to 0.1 unless a doubt says otherwise, by our optimiser, in which a learned potential only chooses the next point. Each energy is then a single point with a search for lower electronic states, magnetic ones included. The values in optB88-vdW, rev-vdW-DF2 and RPBE are such single points on r²SCAN+rVV10's structures, and not those methods' own minima or saddles. RPBE has no dispersion term, so can put a state that dispersion binds, as it does a large adsorbed molecule, far too high.", "form": "Its form is the product of a first reaction on the clean face: scission of its O–H bond. Our rule on r²SCAN+rVV10's rates picked it as the likeliest to last, of the forms that were calculated.", "search": "Molecules were added one at a time, from 693 starts in all, which the potential PET-MAD (PET-MAD-S 1.6, learned from r²SCAN without spin), with D3(BJ) added, relaxed and ranked. The molecules could change their sites, and evenly spaced starts were tried too. The best were also annealed from 450 K with a second learned potential. At each listed coverage DFT took a few steps from the best few of each search, and relaxed the lowest. A lower packing may exist.", "lower_forms": "In r²SCAN+rVV10, the search for a precursor's reactions on this layer found the cell with 5 molecules 0.14 eV lower and the layer with a hole 0.14 eV lower. In r²SCAN+rVV10, the search for a molecule's loss from this layer found the cell with 6 molecules 0.11 eV lower. DFT relaxed each such form, in which molecules or protons have moved. The energies below are the lowest forms', but the structures, their other properties and the run times are the first search's. RPBE wasn't run on all those forms, so some energies lack it.", "warnings": "The optimiser's points go through the program's interface for dynamics, which can warn of a trajectory's energy whenever the search jumps to an unrelated structure. A real change of electronic state at a given structure shows against its single point, and is then listed as a doubt."}, "known_errors": ["This method's transition states missed our check against measurements: r²SCAN+rVV10 put 18 of 19, mostly of small molecules on silicon and metals, lower against the gas than experiments do, and was off by 0.38 eV on average (76% of their mean size, or 3.7 decades in a rate at 250 °C), and rev-vdW-DF2 by 0.30 eV (59%). A second check judged r²SCAN+rVV10's mean errors by pass marks that we fixed beforehand. Its measurements are mostly of small molecules, and its desorptions mostly of weakly bound ones, near 200 K. The 55 free-energy barriers to desorption from metals were 22% off, mostly too high, which passes, but is no better than guessing one value for all (rev-vdW-DF2 was 30% off, mostly too low, and misses). Without Au and Ag r²SCAN+rVV10's error is 32%, which would miss. The 31 on bare oxides and graphite were 18% off, which passes (rev-vdW-DF2 was 29% off, and misses). The 20 prefactors of desorption were 1.5 decades off, mostly too high, which only just passes, but is no better than guessing one value for all. The 16 free-energy barriers to a first reaction on metals were 26% off, mostly too low, which misses (rev-vdW-DF2 was 26% off, mostly too low, and misses). The 14 free-energy barriers to a layer's decomposition on metals were 51% off, mostly too high, which misses, and is no better than guessing one value for all (rev-vdW-DF2 was 50% off, and misses). The worst was four times too high, in a perfect layer that left its fragments no free site, and 3 more layers gave no value. The 10 chances that a precursor reacts at a collision were 4.2 decades off, too high in 8, which misses, and is no better than guessing one value for all (rev-vdW-DF2 was 4.0 decades off, too high in 8, and misses). About half of those references are our estimates from the dose that saturates a face, whereas the calculation is for its best site. The 12 chances that H₂ or CH₄ reacts at a collision with a metal were 1.6 decades off, too high in 12, which passes (rev-vdW-DF2 was 1.0 decades off, too high in 10, and passes). The 43 full layers' densities were 27% off, which misses. On metals the outcome was right for 42 of 43 molecules that react on heating, and 18 of 27 that leave whole, which misses. Another 5 of its slowest cases hadn't ended. No rate was checked for a precursor of Mo, Ru or Hf, on a native oxide, or for any precursor on a layer.", "Of 30 random early layers that were searched again, twice as hard and from another seed, 28 (nine on conductors) were compared in r²SCAN+rVV10, as the other two had since been given another form. The full layer's count changed in 10 (36%), by one molecule in seven and by two in three, so its density is rough. At the same coverage the mean energy of adding moved by 0.05 eV on average (4% of its mean size), either way. The first molecule's moved by over 0.1 eV in five, and by 0.69 eV (32%) at most.", "This four-layer slab takes a slight (2×1) distortion, which is calculated and not a measured one.", "Every molecule takes one form, that of the first on the clean face, and counts only if it lies about as close to the face as that. Later reactions, such as further bonds to the face or cross-links, are left out, as are the barriers to adding each molecule. The cell holds a whole number of molecules, so the density comes in steps of 0.64 per nm². A real layer has disorder and gaps that so small a cell can't show.", "Energies are electronic ones, extrapolated to no smearing, with no zero-point, thermal or entropy terms and no spin–orbit coupling. They hold for this slab and coverage, and the slab's size wasn't varied for this case.", "These are calculated steps on ideal slabs, and no forecast of whether or where a film grows, even where the methods agree. A rule that we built on such steps called 22 of 50 published cases of selective deposition rightly (44%), where always saying “no selectivity” gets 25.", "The TiSi₂(001) slab isn't in its lowest form. The values here count from the slab as it was prepared, unless they say otherwise. We didn't test whether a state has taken a lower form."], "doubts": ["Some of these results are doubtful; see the notes after them."], "coverages": {"about": "An energy of adding is the equation's, for each molecule that was added since the row before, and is negative where that is favourable. Heights are those of each molecule's top atom above the clean face's four highest heavy atoms. The hidden share and the widest opening (a circle's diameter) are of the molecules' van der Waals spheres, seen from straight above. The spacing is the mean distance to the nearest molecule's foot. Charges are Bader's, for each molecule's largest fragment. All but the energies are r²SCAN+rVV10's.", "in_order": [{"molecules": 0, "per_nm2": 0.0, "dipole_e_Å": 0.05, "work_function_eV": 3.83}, {"molecules": 1, "per_nm2": 0.6, "energy_of_adding_eV": {"r²SCAN+rVV10": -3.53, "rev-vdW-DF2": -3.34, "optB88-vdW": -3.5, "RPBE": -1.73}, "bonds_to_the_face": {"O–Ti": {"for_each_molecule": 2.0, "mean_Å": 2.03}}, "heights_Å": [5.0], "spacing_Å": 12.5, "hidden_share": 0.28, "widest_opening_Å": 8.4, "charge_e": -0.76, "dipole_e_Å": 0.4, "work_function_eV": 3.42}, {"molecules": 2, "per_nm2": 1.3, "bonds_to_the_face": {"O–Ti": {"for_each_molecule": 2.0, "mean_Å": 2.07}}, "heights_Å": [5.0, 5.1], "spacing_Å": 4.7, "hidden_share": 0.55, "widest_opening_Å": 5.5, "charge_e": -0.8, "dipole_e_Å": 0.61, "work_function_eV": 3.17}, {"molecules": 3, "per_nm2": 1.9, "bonds_to_the_face": {"O–Si": {"for_each_molecule": 0.3, "mean_Å": 1.77}, "O–Ti": {"for_each_molecule": 1.3, "mean_Å": 1.98}}, "formulas_after_protons_moved": {"PC₄H₉O₃": 1, "PC₄H₁₀O₃": 1, "PC₄H₁₁O₃": 1}, "heights_Å": [5.3, 5.4, 6.7], "spacing_Å": 4.2, "hidden_share": 0.74, "widest_opening_Å": 2.9, "charge_e": -0.78, "dipole_e_Å": 0.4, "work_function_eV": 3.42}, {"molecules": 4, "per_nm2": 2.6, "bonds_to_the_face": {"O–Si": {"for_each_molecule": 0.2, "mean_Å": 1.77}, "O–Ti": {"for_each_molecule": 1.2, "mean_Å": 1.97}}, "formulas_after_protons_moved": {"PC₄H₉O₃": 1, "PC₄H₁₀O₃": 2, "PC₄H₁₁O₃": 1}, "heights_Å": [5.3, 5.4, 7.1, 7.5], "spacing_Å": 4.3, "hidden_share": 0.88, "widest_opening_Å": 1.9, "charge_e": -0.76, "dipole_e_Å": 0.38, "work_function_eV": 3.45}, {"molecules": 5, "per_nm2": 3.2, "bonds_to_the_face": {"O–Ti": {"for_each_molecule": 1.2, "mean_Å": 1.95}, "O–Si": {"for_each_molecule": 0.2, "mean_Å": 1.68}}, "formulas_after_protons_moved": {"PC₄H₁₀O₃": 3, "PC₄H₉O₃": 1, "PC₄H₁₁O₃": 1}, "heights_Å": [6.3, 7.5, 7.6, 8.6, 8.7], "spacing_Å": 4.5, "hidden_share": 0.94, "widest_opening_Å": 1.3, "charge_e": -0.72, "dipole_e_Å": 0.02, "work_function_eV": 3.85}, {"molecules": 6, "per_nm2": 3.8, "is": "the full layer", "bonds_to_the_face": {"O–Ti": {"for_each_molecule": 1.2, "mean_Å": 1.99}, "O–Si": {"for_each_molecule": 0.3, "mean_Å": 1.73}}, "formulas_after_protons_moved": {"PC₄H₁₀O₃": 4, "PC₄H₉O₃": 1, "PC₄H₁₁O₃": 1}, "heights_Å": [7.4, 7.5, 7.5, 7.6, 8.5, 8.7], "spacing_Å": 4.4, "hidden_share": 0.98, "widest_opening_Å": 0.6, "charge_e": -0.76, "dipole_e_Å": 0.38, "work_function_eV": 3.43}, {"molecules": 7, "per_nm2": 4.5, "is": "one more than the full layer", "bonds_to_the_face": {"O–Ti": {"for_each_molecule": 1.0, "mean_Å": 2.01}, "O–Si": {"for_each_molecule": 0.6, "mean_Å": 1.77}}, "formulas_after_protons_moved": {"PC₄H₁₀O₃": 5, "PC₄H₉O₃": 1, "PC₄H₁₁O₃": 1}, "heights_Å": [7.1, 7.7, 7.9, 8.1, 9.2, 9.3, 9.4], "spacing_Å": 3.9, "hidden_share": 0.99, "widest_opening_Å": 0.4, "charge_e": -0.79, "dipole_e_Å": 0.65, "work_function_eV": 3.12}]}, "full_layer": {"criterion": "By our own criterion the layer is full once further molecules would each gain over 2.0 eV less than the first, on average. That is, roughly and within bounds of our own, how much more weakly a molecule could bind and still be taken up and stay at 200 °C.", "molecules": 6, "per_nm2": 3.8, "count_by_each_method_among_the_listed_coverages": {"r²SCAN+rVV10": 6, "rev-vdW-DF2": 6, "optB88-vdW": 6}}, "values": [{"quantity": "the energy of adding the first molecule", "eV": {"r²SCAN+rVV10": -3.53, "rev-vdW-DF2": -3.34, "optB88-vdW": -3.5, "RPBE": -1.73}, "agreement": "The slab's 3 methods with dispersion agree on the sign, and span 0.19 eV, or 5% of r²SCAN+rVV10's value. RPBE, without dispersion, has the same sign as r²SCAN+rVV10."}, {"quantity": "the mean energy of adding a molecule, up to the full layer", "eV": {"r²SCAN+rVV10": -3.15, "rev-vdW-DF2": -2.91, "optB88-vdW": -3.19, "RPBE": -1.25}, "agreement": "The slab's 3 methods with dispersion agree on the sign, and span 0.28 eV, or 9% of r²SCAN+rVV10's value. RPBE, without dispersion, has the same sign as r²SCAN+rVV10."}], "notes": ["On a 3×3 mesh of k-points, r²SCAN+rVV10 moves the first molecule's energy by -0.02 eV (1%).", "On a 3×3 mesh of k-points, r²SCAN+rVV10 moves the full layer's mean energy by +0.00 eV (0%)."], "structure": {"about": "The full layer as r²SCAN+rVV10 relaxed it, in Å, without the hydrogens on carbon. The vacuum lies along +z.", "cell_in_the_plane": [[12.55, 0.0], [-1.76, 12.49]], "molecules": ["C -0.69 10.94 20.50; C -1.51 10.60 19.26; C -0.91 9.45 18.47; C -1.73 9.08 17.22; P -1.23 10.04 15.78; O -2.12 9.65 14.58; O -1.22 11.50 16.09; O 0.19 9.50 15.41; H 0.99 9.94 15.88; H 5.67 12.45 13.56", "C 11.11 5.28 19.25; C 10.44 4.83 17.96; C 11.11 3.62 17.31; C 10.25 3.09 16.17; P 10.88 1.67 15.29; O 9.71 1.10 14.46; O 12.09 2.07 14.42; O 11.31 0.67 16.38; H 12.05 -0.05 16.19; H 3.98 12.08 12.14", "C 7.36 7.26 18.88; C 6.75 5.88 18.65; C 6.65 5.51 17.17; C 6.13 4.09 17.02; P 6.09 3.41 15.37; O 5.03 4.17 14.53; O 7.49 3.77 14.75; O 5.88 1.94 15.39; H 5.95 0.64 16.06; H 4.05 2.15 13.34", "C -0.14 14.85 19.26; C 0.17 14.53 17.81; C 1.13 13.34 17.66; C 1.40 13.06 16.19; P 2.58 11.77 15.83; O 2.64 11.69 14.30; O 3.97 12.20 16.41; O 2.25 10.42 16.45; H 2.90 9.06 15.98; H 10.74 6.61 13.63", "C 7.76 12.74 19.27; C 6.82 12.12 18.24; C 7.41 10.88 17.58; C 6.41 10.20 16.64; P 7.12 9.42 15.22; O 6.05 8.68 14.45; O 7.80 10.53 14.37; O 8.27 8.44 15.65; H 9.12 8.71 15.22; H 4.14 9.65 13.12", "C 3.76 7.75 20.27; C 3.27 7.79 18.83; C 2.17 6.75 18.58; C 1.40 6.91 17.27; P 2.38 6.90 15.78; O 1.47 6.78 14.58; O 3.29 8.16 15.72; O 3.33 5.68 15.97; H 3.89 5.28 15.25; H 8.95 5.19 13.98"], "atoms_of_the_face_that_they_are_bonded_to": "Ti 6.25 0.00 10.38; Ti 0.29 2.28 12.59; Ti 2.08 11.59 12.47; Ti 9.60 5.64 12.40; Ti 5.75 8.66 12.46; Ti 4.76 3.97 12.55; Ti 8.86 0.91 12.66; Ti 1.39 6.90 12.60; Ti 10.44 10.05 12.58; Si 2.89 1.83 12.37; Si 5.55 11.34 12.38; Si 8.05 3.91 13.17; Si 2.96 8.96 12.31; Si 11.25 7.56 12.37; Si 7.84 10.72 12.62"}, "notes_on_the_results": {"doubts": ["Its first molecule's energy is -3.53 eV in r²SCAN+rVV10, where the separate calculation of its reactions on the clean face gave -3.08, at another site or in another pose or cell."]}, "run_times": ["search for a layer's packing with the learned potential PET-MAD and D3(BJ), 9 runs (115 to 267 atoms): 530 to 2,230 s each on 32 vCPUs (AMD EPYC).", "r²SCAN+rVV10 relaxation, with the learned potential PET-MAD choosing the steps, 3 runs (96 to 191 atoms): 45 to 531 s each on 16 vCPUs (AMD EPYC, Intel Xeon).", "r²SCAN+rVV10 single point, with a search for lower electronic states, 14 runs (96 to 248 atoms): 496 to 6,466 s each on 16 vCPUs (AMD EPYC, Intel Xeon).", "anneals by molecular dynamics, and relaxations with a learned potential, and not DFT, 8 runs (115 to 248 atoms): 124 to 192 s each on one shared H100.", "r²SCAN+rVV10 start of a relaxation, with the learned potential PET-MAD choosing the steps, 40 runs (115 to 248 atoms): 107 to 948 s each on 16 vCPUs (AMD EPYC, Intel Xeon).", "r²SCAN+rVV10 relaxation of a molecule in the DFT code, with the learned potential PET-MAD choosing the steps (19 atoms): 40 s on 8 vCPUs (AMD EPYC).", "r²SCAN+rVV10 single point of a molecule in the DFT code, with a search for lower electronic states (19 atoms): 58 s on 8 vCPUs (AMD EPYC).", "search for a layer's weakest molecule with the learned potential PET-MAD and D3(BJ) (210 atoms): 165 s on 16 vCPUs (AMD EPYC).", "rev-vdW-DF2 single point, with a search for lower electronic states, 8 runs (96 to 229 atoms): 326 to 760 s each on 16 vCPUs (AMD EPYC, Intel Xeon).", "optB88-vdW single point, with a search for lower electronic states, 8 runs (96 to 229 atoms): 306 to 1,111 s each on 16 vCPUs (AMD EPYC, Intel Xeon).", "RPBE single point, with a search for lower electronic states, 8 runs (96 to 229 atoms): 357 to 1,570 s each on 16 vCPUs (AMD EPYC, Intel Xeon).", "rev-vdW-DF2 single point of a molecule in the DFT code, with a search for lower electronic states (19 atoms): 37 s on 8 vCPUs (AMD EPYC).", "optB88-vdW single point of a molecule in the DFT code, with a search for lower electronic states (19 atoms): 42 s on 8 vCPUs (AMD EPYC).", "RPBE single point of a molecule in the DFT code, with a search for lower electronic states (19 atoms): 25 s on 8 vCPUs (AMD EPYC)."]}